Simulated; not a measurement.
{"material": "amorphous Ta₅₉Y₃₅Ti₆ oxide", "nominal_atomic_percent": {"O": 67.95, "Ta": 18.91, "Ti": 1.92, "Y": 11.22}, "how_its_cells_were_made": "The learned potential PET-MAD-S 1.6 cooled 6 melts of about 100 atoms (starting temperature 3900 to 4500 K) at 87 to 99 K/ps, with its pressure corrected to DFT's, to 45% of their starting temperature, and then to 300 K in a few ps. VASP, in r²SCAN+rVV10 without spin, then relaxed each glass's atoms and volume at 0 K. Springs kept the hot anions from pairing. So fast a quench leaves more disorder than a real glass has, and the composition may really crystallise or unmix.", "cell": "Number 1 of 6. One cell's values scatter about the glass's.", "atoms_in_the_cell": {"O": 68, "Ta": 19, "Ti": 2, "Y": 11}, "structure": {"method": "A learned potential's quench, last relaxed in r²SCAN+rVV10 by our DFT code.", "cubic_cell_side_angstrom": 11.021, "positions_angstrom": {"O": [[4.17, 1.4, 2.21], [9.54, 7.37, 6.22], [6.84, 2.5, 3.27], [9.44, 1.11, 3.63], [9.54, 3.23, 2.16], [6.58, 9.27, 0.31], [10.37, 5.61, 3.86], [9.36, 9.2, 10.64], [2.62, 9.47, 4.03], [9.52, 6.99, 1.28], [6.27, 5.71, 2.5], [2.68, 2.41, 10.69], [10.79, 0.21, 8.47], [0.23, 2.83, 0.44], [10.75, 9.59, 2.35], [10.96, 8.17, 8.68], [2.24, 10.92, 9.99], [3.89, 8.22, 10.19], [1.68, 0.86, 1.73], [3.64, 5.17, 10.91], [3.52, 4.77, 3.12], [2.46, 6.29, 8.85], [5.52, 4.96, 5.52], [10.55, 4.97, 6.94], [7.11, 3.59, 8.81], [8.51, 4.46, 0.15], [1.21, 6.99, 6.61], [9.1, 1.88, 6.45], [7.95, 6.4, 4.33], [3.93, 2.52, 5.07], [0.23, 8.73, 4.89], [4.83, 0.01, 4.7], [1.25, 3.75, 8.6], [5.37, 3.61, 1.13], [5.54, 6.68, 0.17], [0.67, 0.62, 3.97], [10.86, 5.68, 9.97], [9.98, 10.53, 5.99], [3.85, 7.19, 1.97], [7.1, 0.55, 5.26], [8.85, 9.44, 7.68], [6.68, 0.09, 2.33], [1.4, 9.47, 6.89], [6.29, 8.81, 5.45], [1.67, 7.02, 3.81], [1.01, 8.12, 11.02], [5.8, 8.68, 2.84], [1.68, 4.71, 5.26], [8.82, 3.91, 4.65], [7.84, 5.21, 6.93], [3.69, 6.67, 5.14], [9.67, 2.6, 9.44], [3.56, 9.8, 1.23], [7.72, 0.32, 8.83], [5.0, 2.71, 7.59], [1.22, 5.72, 1.58], [5.23, 0.24, 7.4], [6.74, 2.84, 5.96], [5.33, 5.72, 8.4], [9.83, 0.9, 1.02], [3.64, 8.69, 6.72], [3.3, 4.58, 7.01], [5.79, 8.54, 8.27], [5.03, 0.89, 10.98], [1.04, 3.25, 3.1], [7.38, 1.86, 0.31], [8.64, 6.9, 9.49], [8.43, 9.7, 3.72]], "Ta": [[5.36, 1.53, 5.96], [5.95, 1.89, 1.7], [9.15, 2.72, 0.25], [8.26, 2.19, 4.71], [10.37, 10.2, 4.08], [9.18, 0.37, 7.63], [0.02, 1.83, 2.37], [9.18, 5.66, 5.58], [3.15, 0.77, 0.4], [6.53, 10.11, 3.95], [3.67, 4.65, 5.13], [4.68, 5.37, 1.58], [1.5, 5.2, 7.36], [1.1, 5.24, 3.36], [10.23, 7.42, 10.63], [2.25, 8.19, 5.4], [10.59, 8.76, 6.93], [6.11, 4.33, 7.4], [4.96, 8.51, 0.9]], "Ti": [[4.21, 6.44, 9.66], [5.25, 9.4, 6.91]], "Y": [[5.85, 6.93, 4.34], [6.12, 1.63, 9.28], [2.87, 0.67, 3.78], [1.99, 8.84, 9.08], [1.55, 4.58, 10.74], [1.79, 8.35, 2.02], [0.82, 1.77, 9.51], [7.62, 8.77, 9.36], [8.57, 5.32, 2.32], [9.11, 4.84, 8.87], [8.64, 10.11, 1.36]]}}, "density": {"method": "The volume that VASP's r²SCAN+rVV10 gave after the learned potential's quench.", "known_error": "It was 4% from the measured density (root mean square) in 45 oxide glasses and dense films.", "g_per_cm3": 6.95}, "thermal_conductivity": {"method": "Calculated by the harmonic theory of Allen and Feldman, in r²SCAN+rVV10 without spin, by our plane-wave PAW DFT code. That relaxed the cell's atoms again at its volume, to 0.003 eV/Å, and found its force constants by perturbation theory, at 500 eV and Γ. They were interpolated to 4×4×4 wavevectors, with the long-ranged forces of the Born charges. A mode's diffusivity sums its couplings to the others by the heat flux, and we gave that sum's delta function a Gaussian's standard deviation of 1.1 meV, which is four spacings of the lower half of the modes. The modes have Bose–Einstein statistics, and the structure is frozen at every temperature. Anharmonicity, the long free paths of sound waves, any electrons' heat and a film's interfaces are left out.", "known_error": "It usually reads low, and it failed its check on films. For about 55 bulk oxide glasses at room temperature, it gave a median 0.8 of the measured value, and 0.65 to 1.1 for eight in ten. About a quarter of those were measured as diffusivities, which we multiplied by our own heat capacities. For 19 oxide and nitride films the median was 0.8 too, but that range was 0.5 to 1.6, and it predicted the changes between one laboratory's films no better than assuming none. In–Zn and In–Ga–Zn oxides read 0.45 to 0.75, and no oxide of Hf or Zr could be checked. Other temperatures are nearly unchecked, and the cold values can be much lower still, as Si₃N₄'s was at 100 K.", "at_300_k_w_per_m_k": 0.759, "along_x_y_and_z_at_300_k_w_per_m_k": [0.775, 0.743, 0.758], "by_temperature_w_per_m_k": {"100 K": 0.38, "150 K": 0.522, "200 K": 0.626, "250 K": 0.703, "300 K": 0.759, "400 K": 0.83, "500 K": 0.87, "600 K": 0.894}}, "dielectric_response": {"method": "Perturbation theory in r²SCAN+rVV10 by our DFT code, on a shifted 2×2×2 mesh, with the ions' part from the harmonic modes at Γ. One soft mode can dominate that part in a cell.", "known_error": "These weren't themselves checked against measurements. In 356 oxide cells both constants were a median 2% above those of a method in VASP, whose static constant erred by about 25% against measured oxides. That one was 1.6 to 1.8 times too high for five of nine films with much La or Zr, and only 0.4 to 0.6 of the four highest measured constants, those of Nb₂O₅, SrTa₂O₆, LaLuO₃ and a bismuth borate.", "electronic_dielectric_constant": 4.3, "static_dielectric_constant": 21.3, "mean_born_charges_e": {"O": -2.5, "Ta": 6.13, "Ti": 4.51, "Y": 4.03}}, "run_times": ["r²SCAN+rVV10 relaxation, perturbation theory with a field and Allen–Feldman sums in our DFT code (100 atoms): 562 s on 16 vCPUs (AMD EPYC)."]}